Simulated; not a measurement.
{"formula": "Fe5Pt6Ge", "space_group": "Immm", "property": "magnetic ground state among collinear orders", "method": {"name": "r²SCAN", "program": "dft", "known_error": "On metals of V to Ni other than oxides and halides in our tests, it told rightly whether a magnet has a net moment or is an antiferromagnet in 82 of 96, made strong magnets' net moments 14% too large on average, and gave moments to 13 of 22 that have no magnetic order. Its competing phases and elements may have used any of our builds. Put on one zero, their energies agreed within 0.13 meV per atom in nine of ten, but about one magnetic run in fifty ended in another state."}, "notes": ["The moments are spins alone, and a site's is that within a sphere whose radius is about 0.4 of its atom's shortest bond.", "A label such as Fe1 counts that element's sites, in the structure's order.", "The values with spin–orbit coupling rest on a further run, with no atom moved and the spins started along c. All the others leave it out.", "Moments that are too large can reverse the polarisation's sign, as they do in iron.", "r²SCAN puts the magnetic metals Cr, Fe and Co too low in energy beside many of their compounds, so one that has been made can seem unstable, most of all where that element is among its competing phases.", "In our tests r²SCAN made most magnetic metals' net moments too large, a few by over half. A weak moment can be several times too large, and even a large one may not be real."], "caution": "Some of these results are doubtful; see the notes after them.", "values": {"magnetic_order": "ferromagnetic", "kind_of_order_is_decided_in_this_method": true, "net_moment_μB_per_formula_unit": 17.77, "magnetisation_T": 1.22, "site_moments_μB": {"Fe1": 3.31, "Fe2": 3.28, "Fe3": 3.26, "Pt1": 0.29, "Pt2": 0.35, "Ge": -0.03}, "spin_polarisation_at_fermi_level_percent": -58, "with_spin_orbit": {"sizes_of_spin_moments_μB": {"Fe": 3.27, "Pt": 0.33}, "net_spin_moment_μB_per_formula_unit": 17.74}, "without_it_on_the_same_k_points": {"sizes_of_spin_moments_μB": {"Fe": 3.28, "Pt": 0.33}, "net_spin_moment_μB_per_formula_unit": 17.83}, "list_of_orders": [{"order": "parallel spins", "energy_meV_per_magnetic_atom": 0}, {"order": "spins opposed in none of the Fe2–Fe3 pairs at 2.67 Å, none of the Fe1–Fe3 pairs at 2.70 Å, half of the Fe2–Fe3 pairs at 3.73 Å and none of the Fe2–Fe2 pairs at 4.28 Å", "energy_meV_per_magnetic_atom": 26}, {"order": "spins opposed in none of the Fe2–Fe3 pairs at 2.67 Å, none of the Fe1–Fe3 pairs at 2.70 Å, half of the Fe2–Fe3 pairs at 3.73 Å and all of the Fe2–Fe2 pairs at 4.28 Å", "energy_meV_per_magnetic_atom": 35}, {"order": "spins opposed in all of the Fe2–Fe3 pairs at 2.67 Å, none of the Fe1–Fe3 pairs at 2.70 Å, all of the Fe2–Fe3 pairs at 3.73 Å and none of the Fe2–Fe2 pairs at 4.28 Å", "energy_meV_per_magnetic_atom": 131}]}, "structure": {"cell": {"a": 3.889, "b": 7.432, "c": 11.701}, "sites": [["Fe", "2a", 0, 0, 0], ["Fe", "4i", 0, 0, 0.3164], ["Fe", "4j", 0.5, 0, 0.16], ["Pt", "4h", 0, 0.2408, 0.5], ["Pt", "8l", 0, 0.2565, 0.167], ["Ge", "2d", 0.5, 0, 0.5]], "relaxed_in": "r²SCAN", "starting_structure": "a calculated one from the Alexandria database"}, "ground_state": {"method": "r²SCAN", "program": "dft", "energy_above_hull_meV_per_atom": 36}, "notes_on_the_results": {"notes": ["By their coarse meshes of k-points, the list's energies can be several meV off.", "The polarisation is averaged over about 0.1 eV, and is negative since it favours the minority spin.", "This is the lowest state found from 24 collinear starts. The list's distances and energies, per Fe, are from rougher runs with fewer k-points, on the structure relaxed from parallel spins. With the two compared states relaxed and with the full k-points, the best other state of short period (spins opposed in none of the Fe2–Fe3 pairs at 2.67 Å, none of Fe1–Fe3 at 2.70 Å, half of Fe2–Fe3 at 3.73 Å and all of Fe2–Fe2 at 4.28 Å) lies 32 meV per Fe higher. An order that turns over less often, as with two layers up and two down, or unevenly, as with one spin in four, lies closer to parallel spins, at +26 meV per Fe in the rougher runs, but isn't counted as the best other state. The list leaves out further states, from +38 up."]}}